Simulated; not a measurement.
{"formula": "ZrRuAu2", "space_group": "P4/mmm", "property": "Mössbauer parameters", "of": {"nucleus": "197Au"}, "method": {"name": "r²SCAN", "program": "dft", "known_error": "Those of linear gold(I) were 11 to 38% too small, and those of square-planar gold(III) up to 1.9 mm/s off, most of all where the measured one is near zero."}, "notes": ["Spin–orbit coupling is left out, which can move the gradients at and beside Au. In our tests it moved some heavy elements' by next to nothing, and Bi's in Bi₂Se₃ by over half.", "The line was fitted to shifts from −1.47 to +2.45 mm/s, so one outside that range may be further off."], "values": {"sites": {"Au": {"isomer_shift_mm_per_s": null, "quadrupole_splitting_mm_per_s": 1.5, "Vzz_1e21_V_per_m2": 14.0, "asymmetry": 0.23, "Vzz_axis": "at right angles to c"}}}, "structure": {"cell": {"a": 3.924, "c": 4.386}, "sites": [["Zr", "1a", 0, 0, 0], ["Ru", "1c", 0.5, 0.5, 0], ["Au", "2e", 0, 0.5, 0.5]], "relaxed_in": "r²SCAN", "starting_structure": "a calculated one from the Alexandria database"}, "ground_state": {"method": "r²SCAN", "program": "dft", "energy_above_hull_meV_per_atom": 63, "magnetic_order": "none"}, "notes_on_the_results": {"notes": ["The parameters are for atoms at rest. Velocities are for the γ ray of 77.3 keV. The splitting has the sign of eQVzz, for the ground level's tabulated quadrupole moment Q of +547 mb (Stone, IAEA, INDC(NDS)-0833, 2021).", "At Au the isomer shift comes out as +2.49 mm/s.", "By Löwdin's projections in the DFT code, Au's d orbitals hold 9.58 electrons, and dxy + dx²−y² − (dxz + dyz)/2 − dz² is +0.01, with z along the axis of Vzz. These counts move charge from anions to cations, so they compare only between sites with like neighbours, and to about 0.03 electron. A positive imbalance makes Vzz more positive, but uneven p orbitals, which aren't counted, often outweigh it.", "The isomer shift is against a source in Pt, from the density at the nucleus by a straight line that is fitted to the measured shifts of 12 sites. It misses those by nearly a fifth of their range, so the shift isn't given as a value."]}, "run_times": {"this_property": ["r²SCAN single point with electric field gradients (4 atoms, 14,400 k-points): 2.9 min on 4 vCPUs (Intel Xeon).", "r²SCAN single point with electric field gradients on a coarser k-mesh as a check (4 atoms, 5,850 k-points): 42 s on 4 vCPUs (Intel Xeon).", "r²SCAN single point (4 atoms, 3,136 k-points): 17 s on 4 vCPUs (AMD EPYC).", "Together these used 15 vCPU-minutes."]}}